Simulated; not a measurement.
{"formula": "Y2MnRh4Ge3", "space_group": "P-4m2", "property": "electric field gradients and quadrupole couplings", "method": {"name": "r²SCAN", "program": "dft", "known_error": "In our tests on 74 crystals, none a known magnet or with a U, 83 quadrupole couplings lay typically 10% from the measured ones, but small ones can be far off, and in four salts with nearly degenerate d orbitals Fe's Mössbauer splittings were mostly 1.6 to 3 times too large."}, "notes": ["The gradients are for atoms at rest. Vzz is the tensor's principal value of largest size. A coupling is the size of eQVzz/h, for the isotope's tabulated quadrupole moment Q (Stone, IAEA, INDC(NDS)-0833, 2021). A site's number counts its element's sites in the structure's order.", "The gradients are those of the magnetic state, whose order, uneven filling of the orbitals or slight distortion can give a site a gradient or an asymmetry that the structure's symmetry forbids. Where it makes a site's atoms differ, the largest is given. An NQR line leaves out the hyperfine field of that order, which would split it.", "The remaining notes are on the crystal's structure and ground state.", "r²SCAN can give a metal moments that are too large, or that the real one lacks, and can choose the wrong order."], "caution": "Some of these results are doubtful; see the notes after them.", "values": {"sites": {"Y": {"Vzz_1e21_V_per_m2": 2.09, "asymmetry": 0.38}, "Mn": {"Vzz_1e21_V_per_m2": 1.26, "asymmetry": 0.0, "Vzz_axis": "along c", "isotope": "55Mn", "quadrupole_coupling_size_MHz": 10.1, "highest_NQR_line_MHz": 3.02}, "Rh1": {"Vzz_1e21_V_per_m2": 2.1, "asymmetry": 0.0}, "Rh2": {"Vzz_1e21_V_per_m2": 1.71, "asymmetry": 0.0}, "Rh3": {"Vzz_1e21_V_per_m2": 7.96, "asymmetry": 0.23}, "Ge1": {"Vzz_1e21_V_per_m2": -1.73, "asymmetry": 0.0, "isotope": "73Ge", "quadrupole_coupling_size_MHz": 8.21, "highest_NQR_line_MHz": 1.37}, "Ge2": {"Vzz_1e21_V_per_m2": -5.07, "asymmetry": 0.07, "isotope": "73Ge", "quadrupole_coupling_size_MHz": 24.0, "highest_NQR_line_MHz": 4.0}}}, "structure": {"cell": {"a": 4.12, "c": 10.309}, "sites": [["Y", "2g", 0, 0.5, 0.2545], ["Mn", "1a", 0, 0, 0], ["Rh", "1c", 0.5, 0.5, 0.5], ["Rh", "1d", 0, 0, 0.5], ["Rh", "2g", 0, 0.5, 0.865], ["Ge", "1b", 0.5, 0.5, 0], ["Ge", "2g", 0, 0.5, 0.6307]], "relaxed_in": "r²SCAN", "starting_structure": "a calculated one from the Alexandria database"}, "ground_state": {"method": "r²SCAN", "program": "dft", "energy_above_hull_meV_per_atom": 29, "magnetic_order": "antiferromagnetic"}, "notes_on_the_results": {"notes": ["By Löwdin's projections, Mn's d orbitals hold 5.56 electrons, and dxy + dx²−y² − (dxz + dyz)/2 − dz² is −0.01, with z along the axis of Vzz. These counts move charge from anions to cations, so they compare only between sites with like neighbours, and to about 0.03 electron. A positive imbalance makes Vzz more positive, but uneven p orbitals, which aren't counted, often outweigh it.", "At Y, Rh1, Rh2, Rh3, Ge1 and Ge2, a coarser mesh of k-points may change the gradient by up to a quarter, or by 0.04 × 10²¹ V/m² where it is small."]}, "run_times": {"this_property": ["r²SCAN single point with electric field gradients, 2 runs (20 atoms, spin-polarised): 56 s (243 k-points) and 2.0 min (512 k-points) on 16 vCPUs (AMD EPYC).", "r²SCAN single point (20 atoms, 243 k-points, spin-polarised): 81 s on 16 vCPUs (AMD EPYC).", "Together these used 69 vCPU-minutes."]}}